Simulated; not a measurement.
{"formula": "Ti6C4Sb", "space_group": "Cmcm", "property": "optical response and colour of a metal", "method": {"name": "r²SCAN", "program": "dft", "known_error": "In our tests on 21 metals, its reflectance near 633 nm missed the measured one by 4 percentage points in the median, but by 19 to 28 in copper, TiN and AuAl₂, and in an earlier test by 38 in VN."}, "notes": ["The spectrum is that of independent particles, without local fields or spin–orbit coupling. The free electrons' damping isn't calculated, but taken as 0.1 eV. The transitions between bands are smeared by 0.1 eV, and their lifetimes, which would smooth peaks and dips, are left out.", "A reflectance is a flat surface's at normal incidence, and the colour is that of its mirror reflection in daylight. They and ε are means over polarisations. The film is free-standing and has that mean ε, and the sunlight is AM1.5G. The sphere is far smaller than the wavelength, and a value for a range is a mean over photon energy.", "The lowest plasmon is taken as the first energy at which ε₁ rises through zero with an ε₂ under 2, or under 5 if that zero is sharp. The strongest peak of energy loss can lie far higher. Over 8 eV ε₁ often grazes zero, so the plasmon can be many eV wide, and another zero could have counted. Its energy hasn't been tested against measurement."], "structure": {"cell": {"a": 3.181, "b": 10.448, "c": 16.55}, "sites": [["Ti", "4a", 0, 0, 0], ["Ti", "4c", 0, 0.1269, 0.25], ["Ti", "8f", 0, 0.275, 0.575], ["Ti", "8f", 0, 0.4676, 0.1431], ["C", "8f", 0, 0.0916, 0.1201], ["C", "8f", 0, 0.3607, 0.0393], ["Sb", "4c", 0, 0.8352, 0.25]], "relaxed_in": "r²SCAN", "starting_structure": "a calculated one from the Alexandria database"}, "values": {"unscreened_plasma_energy_of_free_electrons_eV": 2.63, "least_unscreened_plasma_energy_over_polarisations_eV": 2.01, "polarisation_of_plasmon_and_onset": "along a", "lowest_plasmon_eV": 20.54, "interband_onset_eV": null, "reflectance_percent": {"450 nm": 47, "550 nm": 46, "633 nm": 47, "650 nm": 47}, "permittivity_at_633_nm": {"ε1": 6.3, "ε2": 18}, "interband_ε2": {"0.5 eV": 60, "0.75 eV": 38, "1 eV": 26, "1.25 eV": 21, "1.5 eV": 19, "2 eV": 17, "3 eV": 15, "5 eV": 10}, "colour_CIELAB": {"L*": 74, "a*": 1, "b*": -1, "C*": 2}, "sunlight_absorbed_by_an_opaque_piece_percent": 49, "daylight_through_a_10_nm_film_percent": 26, "width_of_hyperbolic_range_eV": 0.0, "absorption_of_a_small_sphere_in_water_um2_per_um3": {"400 to 700 nm": 13, "700 to 1350 nm": 5.9}, "mean_interband_ε2_from_800_to_2500_nm": 31}, "ground_state": {"method": "r²SCAN", "program": "dft", "energy_above_hull_meV_per_atom": 20, "magnetic_order": "none"}, "notes_on_the_results": {"notes": ["The free electrons' plasma energy is 2.63 eV (3.3 along a, 2.4 along b and 2.0 along c). The plasmon is given for light polarised along a, where the crystal conducts best. That polarisation's ε₁ first rises through zero at 1.18 eV, but with an ε₂ of 20 that is too damped to count as a plasmon. The lowest zero that is sharp, or has little loss, is the plasmon at 20.54 eV.", "For light polarised along a, the ε₂ of the transitions between bands is already over 1 at 0.3 eV, the lowest energy that is looked at, so no onset is given. A clear window, in which it stays under 1 just above the plasmon, is looked for only where the plasmon lies under 5 eV.", "At 633 nm, depending on the polarisation, it reflects 44% along a, 49% along b and 48% along c, a contrast of 4 points by the unrounded values.", "The absorption of a small sphere of it in water has no strong, clear peak between 0.5 and 5 eV, but rises to 46 μm² per μm³ by 5 eV. The sphere's plasmon needs ε₁ near −3.5 and a small ε₂.", "From 5.05 eV to 6.00 eV, ε₁ is negative for one polarisation and positive for another, and that is the widest of several such stretches. But to count as hyperbolic it has to be larger in size than ε₂ in both, and no such range is 0.05 eV wide. Within that stretch it comes nearest at 5.37 eV, where ε is 0.22 + 10i along a, 0.61 + 9.4i along b and −0.62 + 9.6i along c."]}, "run_times": {"this_property": ["r²SCAN single point with independent-particle optics (22 atoms, 216 k-points, 108-point k-mesh for the optics, 253 bands, k·p interpolation between the k-points): 78 s on 16 vCPUs (AMD EPYC)."]}}